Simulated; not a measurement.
{"series": "surface segregation, as the crystal changes (dopant: Se; its sublattice: anion sites; face: (110); cover: none)", "what_changes": "the crystal", "about": "These values are gathered from the members' own records, and the series may have further members that aren't given here. A pair of members is compared in the methods that have both. The methods disagree on it if two put it in opposite orders, each by more than any stated margin, and it's otherwise too close to tell if one is within that margin. Signs are counted likewise. A percentage is null where the mean size is within the margin. Agreement between methods doesn't show that they're right.", "quantities": [{"quantity": "the segregation energy from a deep layer to the lowest site in the outermost layer of the atoms that it replaces, with any cover left in place, in eV", "methods_and_checks": ["Plane-wave PAW DFT on slabs in the DFT code, with no zero-point terms. The structures were relaxed with r²SCAN+rVV10, and any other method is a single point on those. This sort of step missed our check against measurements. Against 6 measured segregation enthalpies on Si(001) and Ge(001), r²SCAN+rVV10 was off by 0.29 eV on average (53% of their mean size), and too low in 4. On the same structures the error was 0.30 eV (53%) in HSE06-D3(BJ), 0.26 eV (47%) in rev-vdW-DF2, 0.28 eV (51%) in RPBE. Of 9 differences over 0.3 eV between those cases, r²SCAN+rVV10 had the right sign in 8, and was off by 0.39 eV (72%) on average. The references are all one laboratory's, from growth that may not have reached equilibrium, and no compound was checked. RPBE has no dispersion term, so can put a state that dispersion binds, as it does a large adsorbed molecule, far too high. The methods' agreement is therefore also counted without it. "], "members": [{"member": "AlAs", "note": "Its own record lists a doubt. On a finer k-mesh, r²SCAN+rVV10 gives -0.76 eV. The program warned of one of its states in HSE06-D3(BJ).", "r²SCAN+rVV10": -0.82, "HSE06-D3(BJ)": -0.86, "rev-vdW-DF2": -0.67, "RPBE": -0.69}, {"member": "GaAs", "note": "Its own record lists a doubt. On a finer k-mesh, r²SCAN+rVV10 gives -0.86 eV. The program warned of one of its states in HSE06-D3(BJ).", "r²SCAN+rVV10": -0.94, "HSE06-D3(BJ)": -0.99, "rev-vdW-DF2": -0.78, "RPBE": -0.79}, {"member": "GaP", "note": "Its own record lists a doubt. On a finer k-mesh, r²SCAN+rVV10 gives -1.02 eV. The program warned of one of its states in HSE06-D3(BJ).", "r²SCAN+rVV10": -1.08, "HSE06-D3(BJ)": -1.1, "rev-vdW-DF2": -0.99, "RPBE": -1.02}, {"member": "GaSb", "note": "Its own record lists a doubt. On a finer k-mesh, r²SCAN+rVV10 gives -0.72 eV.", "r²SCAN+rVV10": -0.81, "HSE06-D3(BJ)": -0.99, "rev-vdW-DF2": -0.52, "RPBE": -0.53}, {"member": "InAs", "note": "Its own record lists a doubt. On a finer k-mesh, r²SCAN+rVV10 gives -0.52 eV. The program warned of one of its states in HSE06-D3(BJ).", "r²SCAN+rVV10": -0.66, "HSE06-D3(BJ)": -0.76, "rev-vdW-DF2": -0.37, "RPBE": -0.36}, {"member": "InP", "note": "The program warned of one of its states in HSE06-D3(BJ).", "r²SCAN+rVV10": -1.12, "HSE06-D3(BJ)": -1.23, "rev-vdW-DF2": -0.86, "RPBE": -0.87}], "agreement": {"margin": 0.03, "all methods but RPBE": {"on_each_member's_sign": {"agree": 6, "disagree": 0}, "on_each_pair's_order": {"agree": 12, "disagree": 2, "too_close_to_tell": 1}}, "all methods": {"on_each_member's_sign": {"agree": 6, "disagree": 0}, "on_each_pair's_order": {"agree": 12, "disagree": 2, "too_close_to_tell": 1}}, "HSE06-D3(BJ) against r²SCAN+rVV10": {"on_each_member's_sign": {"agree": 6, "disagree": 0}, "on_each_pair's_order": {"agree": 13, "disagree": 0, "too_close_to_tell": 2}, "mean_difference": -0.0833, "mean_absolute_difference_as_percent_of_the_mean_size": 9.2, "mean_absolute_difference_in_changes_between_members_as_percent_of_their_mean_size": 32.8}, "rev-vdW-DF2 against r²SCAN+rVV10": {"on_each_member's_sign": {"agree": 6, "disagree": 0}, "on_each_pair's_order": {"agree": 13, "disagree": 1, "too_close_to_tell": 1}, "mean_difference": 0.207, "mean_absolute_difference_as_percent_of_the_mean_size": 22.8, "mean_absolute_difference_in_changes_between_members_as_percent_of_their_mean_size": 47.1}, "RPBE against r²SCAN+rVV10": {"on_each_member's_sign": {"agree": 6, "disagree": 0}, "on_each_pair's_order": {"agree": 13, "disagree": 1, "too_close_to_tell": 1}, "mean_difference": 0.195, "mean_absolute_difference_as_percent_of_the_mean_size": 21.5, "mean_absolute_difference_in_changes_between_members_as_percent_of_their_mean_size": 54.2}}}, {"quantity": "the segregation energy from a deep layer to the lowest site in the second outermost layer of the atoms that it replaces, with any cover left in place, in eV", "methods_and_checks": ["Plane-wave PAW DFT on slabs in the DFT code, with no zero-point terms. The structures were relaxed with r²SCAN+rVV10, and any other method is a single point on those. This sort of step missed our check against measurements. Against 6 measured segregation enthalpies on Si(001) and Ge(001), r²SCAN+rVV10 was off by 0.29 eV on average (53% of their mean size), and too low in 4. On the same structures the error was 0.30 eV (53%) in HSE06-D3(BJ), 0.26 eV (47%) in rev-vdW-DF2, 0.28 eV (51%) in RPBE. Of 9 differences over 0.3 eV between those cases, r²SCAN+rVV10 had the right sign in 8, and was off by 0.39 eV (72%) on average. The references are all one laboratory's, from growth that may not have reached equilibrium, and no compound was checked. RPBE has no dispersion term, so can put a state that dispersion binds, as it does a large adsorbed molecule, far too high. The methods' agreement is therefore also counted without it. "], "members": [{"member": "AlAs", "note": "Its own record lists a doubt. On a finer k-mesh, r²SCAN+rVV10 gives -0.09 eV. The program warned of one of its states in HSE06-D3(BJ).", "r²SCAN+rVV10": -0.14, "HSE06-D3(BJ)": -0.05, "rev-vdW-DF2": -0.07, "RPBE": -0.03}, {"member": "GaAs", "note": "Its own record lists a doubt. On a finer k-mesh, r²SCAN+rVV10 gives -0.33 eV. The program warned of one of its states in HSE06-D3(BJ).", "r²SCAN+rVV10": -0.41, "HSE06-D3(BJ)": -0.41, "rev-vdW-DF2": -0.36, "RPBE": -0.39}, {"member": "GaP", "note": "Its own record lists a doubt. On a finer k-mesh, r²SCAN+rVV10 gives -0.3 eV. The program warned of one of its states in HSE06-D3(BJ).", "r²SCAN+rVV10": -0.36, "HSE06-D3(BJ)": -0.36, "rev-vdW-DF2": -0.34, "RPBE": -0.39}, {"member": "GaSb", "note": "Its own record lists a doubt. On a finer k-mesh, r²SCAN+rVV10 gives -0.25 eV.", "r²SCAN+rVV10": -0.35, "HSE06-D3(BJ)": -0.44, "rev-vdW-DF2": -0.18, "RPBE": -0.19}, {"member": "InAs", "note": "Its own record lists a doubt. On a finer k-mesh, r²SCAN+rVV10 gives -0.08 eV. The program warned of one of its states in HSE06-D3(BJ).", "r²SCAN+rVV10": -0.22, "HSE06-D3(BJ)": -0.26, "rev-vdW-DF2": -0.02, "RPBE": -0.05}, {"member": "InP", "note": "The program warned of one of its states in HSE06-D3(BJ).", "r²SCAN+rVV10": -0.53, "HSE06-D3(BJ)": -0.59, "rev-vdW-DF2": -0.34, "RPBE": -0.39}], "agreement": {"margin": 0.03, "all methods but RPBE": {"on_each_member's_sign": {"agree": 5, "disagree": 0, "too_close_to_tell": 1}, "on_each_pair's_order": {"agree": 9, "disagree": 2, "too_close_to_tell": 4}}, "all methods": {"on_each_member's_sign": {"agree": 4, "disagree": 0, "too_close_to_tell": 2}, "on_each_pair's_order": {"agree": 9, "disagree": 2, "too_close_to_tell": 4}}, "HSE06-D3(BJ) against r²SCAN+rVV10": {"on_each_member's_sign": {"agree": 6, "disagree": 0}, "on_each_pair's_order": {"agree": 13, "disagree": 0, "too_close_to_tell": 2}, "mean_difference": -0.0167, "mean_absolute_difference_as_percent_of_the_mean_size": 13.9, "mean_absolute_difference_in_changes_between_members_as_percent_of_their_mean_size": 44.3}, "rev-vdW-DF2 against r²SCAN+rVV10": {"on_each_member's_sign": {"agree": 5, "disagree": 0, "too_close_to_tell": 1}, "on_each_pair's_order": {"agree": 10, "disagree": 1, "too_close_to_tell": 4}, "mean_difference": 0.117, "mean_absolute_difference_as_percent_of_the_mean_size": 34.8, "mean_absolute_difference_in_changes_between_members_as_percent_of_their_mean_size": 56.1}, "RPBE against r²SCAN+rVV10": {"on_each_member's_sign": {"agree": 5, "disagree": 0, "too_close_to_tell": 1}, "on_each_pair's_order": {"agree": 10, "disagree": 0, "too_close_to_tell": 5}, "mean_difference": 0.095, "mean_absolute_difference_as_percent_of_the_mean_size": 31.3, "mean_absolute_difference_in_changes_between_members_as_percent_of_their_mean_size": 57.3}}}]}